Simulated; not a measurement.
{"formula": "Ag2GeSe2S", "space_group": "Cmc2_1", "property": "surface energy and band edges", "of": {"face": "(0 1 0)", "termination": "S, with Ag2Ge at 0.13 Å beneath it as cut"}, "method": {"name": "r²SCAN+rVV10 on a slab", "program": "dft"}, "notes": ["The cut breaks 5.0 Ag–Se (2.61 Å) and 2.5 Ge–S (2.29 Å) bonds per nm², for the two new faces together.", "The slab is bare and stoichiometric. A learned potential (PET-OMat) chose its cut and starting positions, from which r²SCAN+rVV10 relaxed it.", "The remaining notes are on the crystal's structure and ground state.", "r²SCAN+rVV10 puts Cu's and Ag's filled d levels too high, so such a compound's gap is typically 0.6 to 1.1 eV too narrow, and can close."], "caution": "Some of these results are doubtful; see the notes after them.", "structure": {"cell": {"a": 12.096, "b": 7.22, "c": 6.564}, "sites": [["Ag", "8b", 0.1376, 0.1498, 0], ["Ge", "4a", 0, 0.3439, 0.475], ["Se", "8b", 0.1633, 0.1955, 0.3924], ["S", "4a", 0, 0.3657, 0.8344]], "relaxed_in": "r²SCAN+rVV10", "starting_structure": "a calculated one from the Alexandria database", "slab": {"atoms": 36, "thickness_A": 10.8, "surface_cell": {"a": 6.56, "b": 12.1, "gamma": 90.0}}}, "values": {"surface_energy_J_per_m2": null, "ionisation_energy_eV": null, "electron_affinity_eV": null}, "ground_state": {"method": "r²SCAN+rVV10", "program": "dft", "energy_above_hull_meV_per_atom": 31, "magnetic_order": "none"}, "notes_on_the_results": {"notes": ["More than 3.5 Å below the face, neighbouring atoms move 0.5 Å against each other as the slab relaxes, so it may no longer be a piece of this crystal. So its figures are unreliable, and none is given as a value."], "on_the_method": {"known_error": "None applies, since it gives no value."}}, "run_times": {"this_property": ["The learned potential PET-OMat, first guess at the structure, which DFT may not use (12 atoms): 10 s on 4 vCPUs (AMD EPYC).", "The learned potential PET-OMat, screening and relaxations of candidate slabs, 3 runs (at most 128 atoms): from 82 s (1 face) to 4.6 min (12 faces) on 16 vCPUs, summing to 7.7 min.", "r²SCAN+rVV10 relaxation in a fixed cell, 4 runs (16 k-points, cell with vacuum): from 47 s (24 atoms, 5 steps) to 89 s (36 atoms, 6 steps) on 16 vCPUs (AMD EPYC), summing to 4.5 min.", "r²SCAN+rVV10 relaxation in a fixed cell (36 atoms, 8 k-points, cell with vacuum, 8 steps): 2.4 min on 4 vCPUs (Intel Xeon 6975P-C).", "r²SCAN+rVV10 single point, 7 runs: from 25 s (24 atoms, 9 k-points, cell with vacuum) to 2.3 min (36 atoms, 15 k-points, cell with vacuum) on 4 vCPUs, summing to 7.2 min.", "r²SCAN+rVV10 single point, 3 runs (20 k-points, cell with vacuum): from 21 s (24 atoms) to 63 s (36 atoms) on 16 vCPUs (AMD EPYC), summing to 2.1 min.", "r²SCAN+rVV10 single point with band energies, 2 runs (36 atoms, 20 k-points, bands at 16 k-points, cell with vacuum): 62 to 66 s each on 16 vCPUs (AMD EPYC).", "r²SCAN+rVV10 single point with band energies (12 atoms, 64 k-points, bands at 1 k-point): 20 s on 4 vCPUs (AMD EPYC).", "HSE06 single point with band energies (12 atoms, 64 k-points, bands at 1 k-point): 80 s on 16 vCPUs (AMD EPYC).", "HSE06 single point, 2 runs (24 atoms, 9 k-points, cell with vacuum): 6.2 to 13 min each on 16 vCPUs (AMD EPYC).", "Together these used 10 vCPU-hours.", "These runs were for 3 cuts of its faces together."]}}